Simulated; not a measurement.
{"formula": "Ni8Ga", "space_group": "I4/mmm", "property": "orbital make-up of the electronic states", "method": {"name": "r²SCAN, with Löwdin's projections of the states", "program": "our DFT code", "known_error": "In our tests on 61 crystals, our DFT code and VASP agreed within 0.05 eV on a centre and 1 point on a share nine times in ten, but another choice of orbitals often changes a share by 10 to 60% of itself, and typically moves a centre by 0.1 eV, or by 0.3 for an early metal's d and 0.7 for a metal's p."}, "notes": ["Our DFT code projects the states on free atoms' orbitals, made orthogonal by Löwdin's method, and our own script averages over energy, so counts and shares are approximate.", "A shell's centre is the mean energy of the middle 80% of its filled states, over all its element's atoms, and its marks are the means around their 10% and 90% points. Its count includes its share of the bonds, so a formally empty shell has one too.", "Energies are from the Fermi level, and states are counted down to −12 eV, or −17 for Ga 4s and Ga 4p. A shell may have gaps between its marks, so its centre is a mean and needn't be a level. Weight in a distant band can pull a mark far out, and the centre too.", "Densities of states are of both spins, and are converged to about 5%, except beside narrow peaks and in dips. Those at the Fermi level are averaged over about 0.1 eV, so beside a steep edge they take in its tail.", "The rest of the states lies in shells that aren't named, such as most elements' outer s, or in no orbital, as between the atoms. Most metals' empty p shells aren't projected on, so their neighbours' counts and shares take in part of that weight.", "The remaining notes are on the crystal's structure and ground state.", "r²SCAN can give a metal moments that are too large, or that the real one lacks, and can choose the wrong order."], "values": {"filled_shells": {"Ni 3d": {"electrons_per_atom": 8.8, "centre_eV": -2.15, "lower_mark_eV": -4.1, "upper_mark_eV": -0.6}, "Ga 4s": {"electrons_per_atom": 1.3, "centre_eV": -7.9, "lower_mark_eV": -10.0, "upper_mark_eV": -3.6}, "Ga 4p": {"electrons_per_atom": 2.7, "centre_eV": -4.44, "lower_mark_eV": -7.2, "upper_mark_eV": -1.7}}, "states_at_the_fermi_level_per_eV_per_atom": 0.91, "mean_states_per_eV_per_atom_in_ranges_from_the_fermi_level": {"−1.5 to 0 eV": 1.91, "−0.3 to 0 eV": 1.24, "0 to 0.3 eV": 0.92, "0 to 1.5 eV": 0.56}, "shares_at_the_fermi_level_percent": {"Ni 3d": 89, "Ga 4p": 2, "Ga 4s": 1, "the rest": 8}, "states_at_the_fermi_level_per_eV_per_atom_of_its_element": {"Ni 3d": 0.91, "Ga 4s": 0.077, "Ga 4p": 0.17}}, "structure": {"cell": {"a": 7.421, "c": 3.512}, "sites": [["Ni", "8h", 0.3318, 0.3318, 0], ["Ni", "8i", 0.3355, 0, 0], ["Ga", "2a", 0, 0, 0]], "relaxed_in": "r²SCAN", "starting_structure": "a calculated one from the Alexandria database"}, "ground_state": {"method": "r²SCAN", "program": "our DFT code", "energy_above_hull_meV_per_atom": 25, "magnetic_order": "ferromagnetic"}, "notes_on_the_results": {"notes": ["Within 1.5 eV of the Fermi level the density of states, per eV and atom and averaged over about 0.1 eV, is highest (3.00) at −0.95 eV. Within 1.5 eV of the Fermi level it is lowest (0.30) at +1.40 eV."]}, "run_times": {"this_property": ["Our DFT code, r²SCAN single point with density of states (9 atoms, 11×11×11 k-mesh, 21×21×21 k-mesh for the density of states, spin-polarised): 78 s on 16 vCPUs (AMD EPYC)."]}}